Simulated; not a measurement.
{"formula": "BP", "space_group": "F-43m", "property": "the elastic constants, and the bulk, shear and Young's moduli", "method": {"name": "small strains, starting from the crystal as relaxed in AM05", "program": "VASP 6.6.1", "run_in": "AM05", "as_run": ["VASP strained the relaxed crystal, in AM05."], "in_general": "The cell is strained slightly along each independent direction, its atoms are relaxed, and the elastic constants are read from the stresses, in the ground state's own method and magnetic order. The moduli are Hill's means for a dense polycrystal at 0 K. They say how a perfect crystal gives at first, and nothing of when it yields or breaks. Our DFT code, VASP or ABINIT gives the forces and stresses, and our own scripts fit the constants to them. Outside our DFT code they also relax the atoms, and they correct VASP's stress for its cutoff."}, "notes": ["VASP strained the relaxed crystal, in AM05."], "values": {"bulk_modulus_in_GPa": 168, "shear_modulus_in_GPa": 164, "Young's_modulus_in_GPa": 371}, "structure": {"cell": {"a": 4.519}, "sites": [["B", "4a", 0, 0, 0], ["P", "4c", 0.25, 0.25, 0.25]], "relaxed_in": "AM05", "starting_structure": "a measured one from the Crystallography Open Database"}, "notes_on_the_results": {"notes": ["Elastic constants in GPa (atoms relaxed under strains of about 1%): C₁₁ = 346, C₁₂ = 79.4, C₄₄ = 189.", "A polycrystal, by Hill's mean: bulk modulus 168 GPa, shear modulus 164 GPa, Young's modulus 371 GPa, Poisson's ratio 0.13."]}, "run_times": {"this_calculation": ["The learned potential PET-OMat, finite-difference Hessian to precondition DFT's relaxation, 2 runs (2 atoms): 7 to 9 s each on 4 vCPUs (AMD EPYC).", "VASP, AM05 relaxation in a fixed cell for the elastic constants, 2 runs (2 atoms, 9×9×9 k-mesh, 2 steps): 14 to 16 s each on 16 vCPUs.", "Together these used 9.1 vCPU-minutes."]}}